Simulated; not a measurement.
{"material": "amorphous Si₈₀Ca₂₀ oxynitride with 44% N", "nominal_atomic_percent": {"Ca": 8.08, "N": 26.23, "O": 33.38, "Si": 32.32}, "how_its_cells_were_made": "The learned potential PET-MAD-S 1.6 cooled 6 melts of about 99 atoms (starting temperature 3700 to 4200 K) at 82 to 92 K/ps, with its pressure corrected to DFT's, to 45% of their starting temperature, and then to 300 K in a few ps. VASP, in r²SCAN+rVV10 without spin, then relaxed each glass's atoms and volume at 0 K. Springs kept the hot anions from pairing. So fast a quench leaves more disorder than a real glass has, and the composition may really crystallise or unmix.", "cell": "Number 6 of 6. One cell's values scatter about the glass's.", "atoms_in_the_cell": {"Ca": 8, "N": 26, "O": 33, "Si": 32}, "structure": {"method": "A learned potential's quench, last relaxed in r²SCAN+rVV10 by our DFT code.", "cubic_cell_side_angstrom": 10.748, "positions_angstrom": {"Ca": [[3.83, 9.93, 0.39], [1.59, 6.43, 5.62], [0.89, 4.22, 3.34], [9.78, 6.32, 9.1], [9.81, 2.41, 7.19], [9.28, 9.66, 3.9], [7.67, 7.5, 6.54], [4.46, 8.73, 4.75]], "N": [[7.03, 2.31, 3.55], [0.75, 10.57, 4.4], [5.1, 5.81, 0.81], [5.19, 8.53, 2.34], [10.09, 0.72, 2.19], [8.36, 9.89, 10.46], [4.57, 1.7, 3.3], [5.26, 4.08, 5.01], [5.25, 6.52, 8.85], [4.12, 3.97, 9.72], [1.59, 9.62, 7.02], [6.46, 5.8, 2.89], [5.54, 3.18, 1.22], [5.63, 1.4, 5.86], [5.43, 6.7, 5.78], [3.46, 5.21, 7.24], [3.39, 1.55, 0.85], [9.57, 9.04, 6.35], [6.89, 10.0, 7.08], [1.14, 6.18, 2.01], [9.79, 7.62, 0.48], [6.58, 9.92, 4.24], [3.59, 2.76, 6.95], [4.25, 10.7, 7.82], [6.38, 0.32, 1.46], [6.91, 7.56, 0.38]], "O": [[7.95, 9.01, 2.19], [8.72, 5.61, 7.21], [2.76, 9.12, 9.5], [3.1, 0.45, 5.52], [0.74, 5.15, 10.34], [7.82, 4.92, 1.1], [0.16, 2.82, 0.49], [7.79, 7.64, 8.67], [1.73, 1.99, 3.13], [8.99, 4.12, 3.11], [1.73, 3.25, 8.89], [3.73, 8.06, 7.14], [10.47, 8.95, 8.91], [7.77, 5.75, 4.88], [9.32, 6.67, 2.87], [0.32, 8.66, 2.68], [0.52, 7.1, 7.39], [2.68, 10.34, 2.56], [10.47, 5.16, 5.17], [8.36, 0.63, 5.69], [9.19, 0.36, 8.21], [10.11, 2.25, 4.27], [8.43, 3.46, 5.6], [9.89, 3.74, 8.91], [2.91, 6.38, 10.42], [10.72, 0.5, 10.29], [2.36, 8.28, 4.31], [2.73, 4.18, 1.21], [5.64, 9.09, 9.4], [2.57, 4.5, 4.79], [0.84, 1.49, 6.53], [8.44, 1.73, 0.24], [6.41, 0.78, 9.45]], "Si": [[1.9, 5.56, 0.68], [4.34, 5.68, 10.04], [5.84, 10.37, 8.42], [10.6, 7.24, 1.88], [0.3, 1.18, 3.43], [6.46, 9.66, 2.58], [6.44, 7.63, 9.49], [0.19, 8.65, 7.35], [6.73, 0.15, 5.57], [10.03, 1.45, 0.7], [5.58, 2.46, 4.52], [4.51, 6.6, 7.26], [8.6, 2.86, 4.07], [5.8, 7.15, 1.62], [3.17, 3.75, 8.3], [3.02, 9.36, 7.98], [3.86, 3.14, 0.52], [8.63, 10.28, 6.93], [1.49, 0.21, 5.94], [9.01, 5.03, 5.78], [8.37, 8.45, 0.65], [5.93, 1.82, 2.2], [1.59, 9.38, 3.45], [3.7, 4.14, 5.86], [9.75, 10.22, 9.53], [7.38, 0.51, 0.02], [6.21, 4.7, 1.4], [8.26, 5.49, 2.61], [4.09, 1.17, 6.62], [3.09, 1.26, 2.48], [6.1, 5.57, 4.71], [0.42, 3.64, 9.83]]}}, "density": {"method": "The volume that VASP's r²SCAN+rVV10 gave after the learned potential's quench.", "known_error": "It was 4% from the measured density (root mean square) in 45 oxide glasses and dense films.", "g_per_cm3": 2.82}, "thermal_conductivity": {"method": "Calculated by the harmonic theory of Allen and Feldman, in r²SCAN+rVV10 without spin, by our plane-wave PAW DFT code. That relaxed the cell's atoms again at its volume, to 0.003 eV/Å, and found its force constants by perturbation theory, at 500 eV and Γ. They were interpolated to 4×4×4 wavevectors, with the long-ranged forces of the Born charges. A mode's diffusivity sums its couplings to the others by the heat flux, and we gave that sum's delta function a Gaussian's standard deviation of 1.6 meV, which is four spacings of the lower half of the modes. The modes have Bose–Einstein statistics, and the structure is frozen at every temperature. Anharmonicity, the long free paths of sound waves, any electrons' heat and a film's interfaces are left out.", "known_error": "It usually reads low, and it failed its check on films. For about 55 bulk oxide glasses at room temperature, it gave a median 0.8 of the measured value, and 0.65 to 1.1 for eight in ten. About a quarter of those were measured as diffusivities, which we multiplied by our own heat capacities. For 19 oxide and nitride films the median was 0.8 too, but that range was 0.5 to 1.6, and it predicted the changes between one laboratory's films no better than assuming none. In–Zn and In–Ga–Zn oxides read 0.45 to 0.75, and no oxide of Hf or Zr could be checked. Other temperatures are nearly unchecked, and the cold values can be much lower still, as Si₃N₄'s was at 100 K.", "at_300_k_w_per_m_k": 0.984, "along_x_y_and_z_at_300_k_w_per_m_k": [1.01, 0.958, 0.988], "by_temperature_w_per_m_k": {"100 K": 0.416, "150 K": 0.628, "200 K": 0.783, "250 K": 0.898, "300 K": 0.984, "400 K": 1.1, "500 K": 1.17, "600 K": 1.22}}, "dielectric_response": {"method": "Perturbation theory in r²SCAN+rVV10 by our DFT code, on a shifted 2×2×2 mesh, with the ions' part from the harmonic modes at Γ. One soft mode can dominate that part in a cell.", "known_error": "These weren't themselves checked against measurements. In 356 oxide cells both constants were a median 2% above those of a method in VASP, whose static constant erred by about 25% against measured oxides. That one was 1.6 to 1.8 times too high for five of nine films with much La or Zr, and only 0.4 to 0.6 of the four highest measured constants, those of Nb₂O₅, SrTa₂O₆, LaLuO₃ and a bismuth borate.", "electronic_dielectric_constant": 3.12, "static_dielectric_constant": 7.22, "mean_born_charges_e": {"Ca": 2.42, "N": -2.23, "O": -1.87, "Si": 3.14}}, "run_times": ["r²SCAN+rVV10 relaxation, perturbation theory with a field and Allen–Feldman sums in our DFT code (99 atoms): 348 s on 16 vCPUs (AMD EPYC)."]}